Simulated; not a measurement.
{"formula": "CaBiO(CO3)F", "space_group": "Pcca", "property": "self-trapping of a carrier as a small polaron", "of": {"carrier": "electron"}, "method": {"name": "r²SCAN supercell at one k-point, searched from several distortions in PBEsol, with the carrier's self-interaction avoided by taking its energy from an orbital of the distorted, neutral cell and its forces from a run with a twentieth of it, and corrected for the cell's size", "program": "VASP 6.6.1, with our DFT code for the permittivities, and pydefect 0.10.1 for the correction", "known_error": "In 34 cases in oxides and halides, of which only three were free holes, it agreed with measurement on whether a carrier traps itself."}, "notes": ["The values leave out spin–orbit coupling.", "The remaining notes are on the crystal's structure and ground state.", "With spin–orbit coupling a gap in r²SCAN is usually too narrow, so it needn't be nearer the real one than the gap without."], "caution": "Some of these results are doubtful; see the notes after them.", "values": {"trapping_energy_eV": null}, "structure": {"cell": {"a": 5.354, "b": 13.591, "c": 5.359}, "sites": [["Ca", "4c", 0, 0.4006, 0.25], ["Bi", "4c", 0, 0.0945, 0.25], ["C", "4c", 0, 0.7439, 0.25], ["O", "4c", 0, 0.8406, 0.25], ["O", "4d", 0.25, 0, 0.0027], ["O", "8f", 0.1482, 0.3007, 0.8973], ["F", "4e", 0.25, 0.5, 0.0125]], "relaxed_in": "r²SCAN", "starting_structure": "a measured one from the Crystallography Open Database"}, "ground_state": {"method": "r²SCAN", "program": "our DFT code", "energy_above_hull_meV_per_atom": 0, "magnetic_order": "none"}, "notes_on_the_results": {"notes": ["By its imaginary polar vibration the perfect crystal would distort at 0 K, and these numbers are for the undistorted form.", "The supercell has 128 atoms, and its images lie 10.7 Å apart. In that cell, at one mean-value k-point, away from Γ, VASP relaxed three starting distortions with PBEsol, in which none gave a state that counts as trapped, and then the likeliest of them with r²SCAN. In r²SCAN, at that k-point, the undistorted cell's lowest empty orbital is 77% on Bi and 23% on O, counting only what lies within spheres about the atoms, which would miss much of it if it is s-like. The electron's level is the energy of the lowest empty orbital of the distorted, neutral cell.", "Self-trapping energy: not settled, since the electron's distortion sets off an instability of the crystal, which in PBEsol lowers the supercell's energy by 0.18 eV even without the electron.", "In the lowest state whose relaxation finished in r²SCAN, the electron costs 0.06 eV more than a free one at the conduction-band bottom, and its level lies 1.53 eV below that edge. That energy includes anything that the crystal would gain by the same distortion without the electron. These numbers, and the structure below, are only for information and may be wrong.", "64% of its orbital is on one Bi. The Bi's 4 bonds to O, of 2.29 Å, change by between −0.04 and +0.49 Å. The Bi moves 0.37 Å relative to those neighbours. Farther out, one O at 2.82 Å moves most, by 0.52 Å.", "These energies already include pydefect's correction for the cell's small size, mostly for the ions' polarisation beyond it. It lowers the electron's energy by 0.44 eV and deepens its level by 0.89 eV, but those parts depend on the supercell. The correction uses a high-frequency permittivity of 3.4 to 4.0 by axis, and a static permittivity taken as 11 to over 200 by axis. In our DFT code's perturbation theory with r²SCAN a polar vibration is imaginary, at 50i cm⁻¹, so the crystal has no static permittivity of its own, and that vibration is taken as real and very soft.", "The remaining notes are on the crystal's structure and ground state.", "Without spin–orbit coupling, a wide gap in r²SCAN of an oxide of Bi is typically within about 10% of the measured edge of absorption."]}, "run_times": {"this_property": ["Our DFT code, r²SCAN single point (32 atoms, 36 k-points): 18 s on 4 vCPUs (AMD EPYC).", "Our DFT code, r²SCAN single point (32 atoms, 100 k-points): 11 s on 16 vCPUs (AMD EPYC).", "Our DFT code, r²SCAN DFPT Γ-point phonons, permittivity and Born charges with their ground state (32 atoms, 36 k-points, further k-points of its own for the field's response): 2.8 min on 16 vCPUs (AMD EPYC).", "pydefect, finite-size charge corrections, 2 runs: 37 to 45 s each on 4 vCPUs (AMD EPYC)."]}}